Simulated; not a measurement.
{"formula": "TiNiSn", "space_group": "F-43m", "property": "Pockels effect", "method": {"name": "r²SCAN perturbation theory for χ⁽²⁾, the Raman tensors, the Born charges and the vibrations at Γ, in a clamped cell at 0 K and at low optical frequency", "program": "The DFT code, with our own scripts for combining those by Veithen, Gonze and Ghosez's formula", "known_error": "In our tests on three crystals whose gaps in r²SCAN are under 1.5 eV, CdSe's r was 0.9 times the measured one, GaAs's 1.4 times, and CuCl's had the wrong sign."}, "notes": ["r is in Voigt's notation, with x, y and z along a, b and c. Symmetry gives the entries that aren't listed, and all change sign in the inverted crystal.", "Each largest value is over all polarisations of the light and directions of the field. The field's sense, which isn't given, is the one that makes r positive, and its parts' signs follow that.", "A field E changes the refractive index n by −n³rE/2.", "A direction in square brackets is a lattice vector's.", "The values leave out spin–orbit coupling.", "The remaining notes are on the crystal's structure and ground state.", "In an intermetallic compound, boride, carbide or silicide of a transition metal, the gap in r²SCAN can be too wide as well as too narrow."], "caution": "The crystal's structure or ground state is in some doubt; see the notes after the results.", "values": {"largest_r_pm_per_V": 0.61, "largest_n3r_pm_per_V": 60.5, "largest_n3r_over_the_permittivity_along_the_field_pm_per_V": 2.12, "of_the_largest_r": {"light_polarised": "along [111]", "field": "along [111]", "electrons_part_pm_per_V": -0.24, "ions_part_pm_per_V": 0.85, "clamped_permittivity_along_the_field": 28.5, "vibrations_that_give_most": [{"frequency_cm-1": 252, "part_pm_per_V": 0.94, "kinetic_energy": "51% on Ni and 49% on Ti"}]}, "r_pm_per_V": {"r41": -0.53}, "electrons_parts_pm_per_V": {"r41": 0.2}, "ions_parts_pm_per_V": {"r41": -0.73}, "refractive_index": 4.631}, "structure": {"cell": {"a": 5.905}, "sites": [["Ti", "4a", 0, 0, 0], ["Ni", "4c", 0.25, 0.25, 0.25], ["Sn", "4b", 0.5, 0.5, 0.5]], "relaxed_in": "r²SCAN", "starting_structure": "a calculated one from the Materials Project"}, "ground_state": {"method": "r²SCAN", "program": "dft", "energy_above_hull_meV_per_atom": 0, "magnetic_order": "none"}, "notes_on_the_results": {"notes": ["The electrons' response keeps r²SCAN's own gap, which is about 0.5 eV on its k-mesh, though a mesh can miss the band edges. The cell is clamped, as above its acoustic resonances, so the part that a piezoelectric strain adds is left out.", "The product n³r is largest for about the same light and field as r.", "The ratio of n³r to the clamped permittivity along the field is largest for about the same light and field as r.", "The remaining notes are on the crystal's structure and ground state.", "Learned potentials relaxed some other structures of this formula and put them higher, and DFT didn't calculate them, so one may still be lower."]}, "run_times": {"this_property": ["r²SCAN DFPT Raman tensors and χ⁽²⁾ with their ground state (3 atoms, 6×6×6 k-mesh, 6×6×6 k-mesh for the density and further k-points of its own for the field's response): 19 s on 16 vCPUs (AMD EPYC).", "r²SCAN DFPT Γ-point phonons, permittivity and Born charges with their ground state (3 atoms, 432 k-points, 432-point k-mesh for the density and further k-points of its own for the field's response): 15 s on 4 vCPUs (AMD EPYC).", "Together these used 6.1 vCPU-minutes."]}}